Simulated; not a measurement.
{"formula": "KTlPuBr6", "space_group": "P-31c", "property": "effective masses", "method": {"name": "r²SCAN+rVV10 without spin–orbit coupling or phonons, as the bare bands' conductivity masses, averaged over each edge's carriers at 300 K", "program": "The DFT code and BoltzTraP2 26.3.1", "known_error": "We have no test on magnets or on bands as narrow as its electrons', whose masses depend strongly on the functional, and whose real carriers often hop as small polarons."}, "notes": ["A carrier's mass is the harmonic mean over directions.", "The distance to the next band is the least at one k-point, among the states within 0.1 eV of the edge.", "The masses are averaged over magnetic domains.", "A density-of-states mass is that of one band with both spins which would hold as many carriers.", "The moments are held in their order, which a real crystal may have lost at 300 K. Another order, even of nearly the same energy, can halve or double a heavy mass.", "In reality an actinide's 5f bands are much changed by spin–orbit coupling and by correlation, which are left out, so the figures for any edge that is made of them are only a rough guide.", "The remaining notes are on the crystal's structure and ground state.", "A partly filled 5f shell has several states in r²SCAN, and a calculation can end in one that is up to 0.1 eV per atom above the lowest, with another gap and another ranking of the magnetic orders.", "r²SCAN puts the filled 5f levels of plutonium too high and the empty ones too low, so the real gap may be much wider than r²SCAN's, as it was by 1.5 to 2 eV in our tests of three dioxides.", "r²SCAN+rVV10 can choose the wrong magnetic order, or give one to a crystal that really has none."], "caution": "Some of these results are doubtful; see the notes after them.", "values": {"electron_mass_mₑ": 32, "electron_masses_by_direction_mₑ": {"in the ab plane": 35, "along c": 28}, "electron_density_of_states_mass_mₑ": 9.8, "effective_density_of_conduction_states_at_300_K_per_cm3": 7.8e+20, "conduction_bottom_at": "M", "distance_to_the_next_conduction_band_of_its_spin_eV": 0.0, "distance_to_the_conduction_bottom_of_the_other_spin_eV": 1.17, "hole_mass_mₑ": 1.3, "hole_masses_by_direction_mₑ": {"in the ab plane": 1.2, "along c": 1.4}, "hole_density_of_states_mass_mₑ": 0.95, "effective_density_of_valence_states_at_300_K_per_cm3": 2.3e+19, "valence_top_at": "Γ", "distance_to_the_next_valence_band_of_its_spin_eV": 0.07, "distance_to_the_valence_top_of_the_other_spin_eV": 0.02}, "structure": {"cell": {"a": 7.95, "c": 12.466}, "sites": [["K", "2c", "1/3", "2/3", 0.25], ["Tl", "2b", 0, 0, 0], ["Pu", "2d", "2/3", "1/3", 0.25], ["Br", "12i", 0.0465, 0.3816, 0.6242]], "relaxed_in": "r²SCAN+rVV10", "starting_structure": "a calculated one from the Alexandria database"}, "ground_state": {"method": "r²SCAN+rVV10", "program": "dft", "energy_above_hull_meV_per_atom": 50, "magnetic_order": "ferromagnetic", "kind_of_order_is_decided_in_this_method": false}, "notes_on_the_results": {"notes": ["The gap of these bands, 0.74 eV, is well under HSE06's, 1.49, so their edges may be other states than the real ones, or have other shapes.", "The remaining notes are on the crystal's structure and ground state.", "The ground state's moments on plutonium are the spins alone, without the orbital moments that spin–orbit coupling brings. The real moments on plutonium, and their order, may be quite different, or they may vanish.", "The magnetic order is undecided, since the lowest states are too close to rank with confidence.", "A distortion to a lower symmetry strains the crystal by up to 1.2% and shifts atoms by up to 0.04 Å, which is averaged out in the structure that is given."]}, "run_times": {"this_property": ["r²SCAN+rVV10 single point with band energies, 6 runs (18 atoms, 75 k-points, spin-polarised): from 1.7 min (bands at 43 k-points) to 18 min (bands at 320 k-points) on 16 vCPUs, summing to 49 min.", "BoltzTraP2, band interpolation and Boltzmann transport (18 atoms, 14 bands, 578 irreducible k-points): 27 s on 4 vCPUs (AMD EPYC).", "Together these used 13 vCPU-hours."]}}